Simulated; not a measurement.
{"formula": "NaTl4Cl5", "space_group": "C2/m", "property": "band gap", "method": {"name": "HSE06, without phonons or spin–orbit coupling, but for the values that name the coupling", "program": "dft", "known_error": "In our tests on ten halides of Tl or Pb, HSE06 without spin–orbit coupling missed the measured gap by 0.3 eV on average, either way."}, "notes": ["The change that spin–orbit coupling makes to the gap is from HSE06 made self-consistent with it.", "In our tests on five halides of Tl or Pb, HSE06's gap with the coupling was 0.4 to 1.0 eV narrower than the measured one.", "Coordinates of k are in the reciprocal axes of the conventional cell."], "structure": {"cell": {"a": 14.832, "b": 4.268, "c": 10.869, "beta": 120.7}, "sites": [["Na", "2a", 0, 0, 0], ["Tl", "4i", 0.1982, 0, 0.8155], ["Tl", "4i", 0.3902, 0, 0.5981], ["Cl", "2c", 0, 0, 0.5], ["Cl", "4i", 0.1871, 0, 0.2623], ["Cl", "4i", 0.4242, 0, 0.0976]], "relaxed_in": "r²SCAN+rVV10", "starting_structure": "a calculated one, made by putting other elements into a structure from the Materials Project or the Crystallography Open Database and relaxing it with the learned potential PET-OMat"}, "values": {"band_gap_eV": 3.29, "gap_type": "indirect", "valence_top_at": "zone-boundary point k = (0, 0, 0.5)", "conduction_bottom_at": "zone-boundary point k = (0.5, 0.5, −0.5)", "least_direct_gap_eV": 3.44, "least_direct_gap_at": "zone-boundary point k = (0.5, 0.5, −0.5)", "band_gap_with_spin_orbit_eV": 3.09, "least_direct_gap_with_spin_orbit_eV": 3.24}, "ground_state": {"method": "r²SCAN+rVV10", "program": "dft", "energy_above_hull_meV_per_atom": 38, "band_gap_eV": 2.79, "band_gap_with_spin_orbit_eV": 2.58, "magnetic_order": "none"}, "run_times": {"this_property": ["HSE06 single point with band energies, 2 runs (10 atoms): 14 s (24 k-points, bands at 2 k-points) and 27 s (36 k-points, bands at 5 k-points) on 16 vCPUs (Intel Xeon).", "HSE06+SOC single point with band energies (10 atoms, 24 k-points, bands at 2 k-points): 84 s on 16 vCPUs (Intel Xeon).", "Together these used 33 vCPU-minutes."]}}